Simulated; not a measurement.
{"formula": "La6FeBr10", "space_group": "P4_1", "property": "orbital make-up of the electronic states", "method": {"name": "r²SCAN+rVV10, with Löwdin's projections of the states", "program": "our DFT code", "known_error": "In our tests on 61 crystals, our DFT code and VASP agreed within 0.05 eV on a centre and 1 point on a share nine times in ten, but another choice of orbitals often changes a share by 10 to 60% of itself, and typically moves a centre by 0.1 eV, or by 0.3 for an early metal's d and 0.7 for a metal's p."}, "notes": ["Our DFT code projects the states on free atoms' orbitals, made orthogonal by Löwdin's method, and our own script averages over energy, so counts and shares are approximate.", "A shell's centre is the mean energy of the middle 80% of its filled states, over all its element's atoms, and its marks are the means around their 10% and 90% points. Its count includes its share of the bonds, so a formally empty shell has one too.", "Energies are from the valence-band top, and states are counted down to −12 eV, or −17 for La 5d and Br 4p. A shell may have gaps between its marks, so its centre is a mean and needn't be a level. Weight in a distant band can pull a mark far out, and the centre too.", "The shares of the highest filled and the lowest empty state are means over any states that are degenerate with them. Those within 0.3 eV can differ, since a flatter band nearby can outweigh that state.", "The rest of the states lies in shells that aren't named, such as most elements' outer s, or in no orbital, as between the atoms. Most metals' empty p shells aren't projected on, so their neighbours' counts and shares take in part of that weight.", "The d shell of La is wide enough to take in part of the neighbours' states, so its weight in the filled states can be too high.", "The f shell of La is empty in the free atom, so its count is mixed in from other states, and its weight in the filled states depends much on the projection.", "r²SCAN puts the empty f levels of La too low, so their share of the lowest empty states can be too high.", "These states are calculated without spin–orbit coupling, which would split Br 4p."], "caution": "The crystal's structure or ground state is in some doubt; see the notes after the results.", "structure": {"cell": {"a": 8.277, "c": 29.835}, "sites": [["La", "4a", 0.0953, 0.3001, 0], ["La", "4a", 0.1201, 0.3496, 0.8713], ["La", "4a", 0.1965, 0.3922, 0.4856], ["La", "4a", 0.2131, 0.3119, 0.3577], ["La", "4a", 0.2052, 0.7365, 0.9304], ["La", "4a", 0.2353, 0.2983, 0.6618], ["Fe", "4a", 0.0483, 0.5046, 0.43], ["Br", "4a", 0.0044, 0.0265, 0.6318], ["Br", "4a", -0.0021, 0.5256, 0.0776], ["Br", "4a", 0.0401, 0.9047, 0.0059], ["Br", "4a", 0.1393, 0.6173, 0.1863], ["Br", "4a", 0.1407, 0.6765, 0.8233], ["Br", "4a", 0.1512, 0.6672, 0.6879], ["Br", "4a", 0.1887, 0.6507, 0.3161], ["Br", "4a", 0.242, 0.2757, 0.7653], ["Br", "4a", 0.3716, 0.5593, 0.0079], ["Br", "4a", 0.4666, 0.5044, 0.8818]], "relaxed_in": "r²SCAN+rVV10", "starting_structure": "a measured one from the Crystallography Open Database"}, "values": {"filled_shells": {"La 5d": {"electrons_per_atom": 1.9, "centre_eV": -2.75, "lower_mark_eV": null, "upper_mark_eV": -0.1}, "La 4f": {"electrons_per_atom": 0.2, "centre_eV": -2.1, "lower_mark_eV": -5.2, "upper_mark_eV": -0.1}, "Fe 3d": {"electrons_per_atom": 6.8, "centre_eV": -1.19, "lower_mark_eV": -1.6, "upper_mark_eV": -0.7}, "Br 4p": {"electrons_per_atom": 5.3, "centre_eV": -4.85, "lower_mark_eV": -6.0, "upper_mark_eV": -3.8}}, "shares_within_0.3_eV_of_the_valence_band_top_percent": {"La 5d": 74, "La 4f": 6, "Br 4p": 5, "Fe 3d": 2, "the rest": 13}, "shares_within_0.3_eV_of_the_conduction_band_bottom_percent": {"La 5d": 59, "La 4f": 26, "Br 4p": 3, "Fe 3d": 3, "the rest": 8}, "shares_of_the_highest_filled_state_percent": {"La 5d": 73, "La 4f": 7, "Br 4p": 5, "Fe 3d": 1, "the rest": 13}, "shares_of_the_lowest_empty_state_percent": {"La 5d": 68, "La 4f": 17, "Br 4p": 4, "Fe 3d": 1, "the rest": 11}}, "ground_state": {"method": "r²SCAN+rVV10", "program": "our DFT code", "energy_above_hull_meV_per_atom": 0, "magnetic_order": "none"}, "notes_on_the_results": {"notes": ["Part of La 5d lies far down, among the s bands, which pull its lower mark down to −7.8 eV, so that isn't given as a value.", "The remaining notes are on the crystal's structure and ground state.", "Learned potentials relaxed some other structures of this formula and put them higher, and DFT didn't calculate them, so one may still be lower.", "At its size, the gap in r²SCAN+rVV10 is typically 20 to 40% too narrow, by our tests, and can be under half the real one."]}, "run_times": {"this_property": ["Our DFT code, r²SCAN+rVV10 single point with density of states (68 atoms, 48 k-points, 147-point k-mesh for the density of states): 44 min on 16 vCPUs (Intel Xeon)."]}}